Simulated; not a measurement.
{"subject": "A step of wet etching: the Si–N bond of Si(OH)₃–NHSi(CH₃)₃, attacked in water by H₃O⁺ (hydrolysis), with 3 further water molecules", "context": "The cluster is a free molecule that stands for one site of SiCN, with no lattice to hold it. The etchant is met in acid baths. Clusters and etchants are crossed systematically, so this needn't be a workable etch, and one step's rate isn't a film's etch rate.", "cluster_smiles": "C[Si](C)(C)[NH:2][Si:1](O)(O)O", "etchant_smiles": "[OH3+:3]", "numbered_atoms": "1 is the centre, 2 leaves it, and 3 or an atom like it attacks. Protons on N, O, S and halogens are free to move, so the names are of the starting forms.", "total_charge": 1, "method": {"search": "A learned potential (OrbMol-v2), with a correction for the solvent that we fitted to DFT, searched at random for the complexes, intermediates and saddles, with protons passing directly or by way of the other molecules. It kept only paths on which the named etchant breaks the named bond, though a water may bind the centre too, and which leave the cluster's other bonds whole. So an attack by another of the molecules, on another bond or on a capping group may be faster. Most of that search ran on a quicker network that we taught to copy the potential, which then refined the lowest. All structures are closed shells, so no path by way of radicals, or of the solid's own electrons and holes, was searched.", "structures_and_vibrations": "B3LYP-D4 in PySCF, in a C-PCM continuum of water with SMD's radii (but at least 2 Å for metals), then converged the lowest candidates, followed each saddle downhill to both its ends by relaxations in short steps, and gave the vibrations, by differences of its forces. Its basis is def2-SVP on H to F, and def2-TZVP on heavier atoms without the main groups' f functions, with diffuse functions on N, chalcogens and halogens. Every structure, vibration and energy here is from DFT or beyond. ", "energies": "Final energies are single points by PySCF, in the def2-TZVPD basis with density fitting, in SMD's continuum of water at 25 °C, with SMD18's radii for Br and I and at least 2 Å for each metal. Elements past Kr have def2's scalar-relativistic core potentials, and there is no other relativity, no spin–orbit coupling and no counterpoise correction. The second continuum is C-PCM, with 1.2 times the van der Waals radii (1.32 Å for H, and at least 2.4 Å for metals) and no surface tensions. The values in a vacuum are on the same structures. There most ions with two or more negative charges don't bind their last electrons, which only the basis holds in. CCSD(T) is a composite estimate of its basis limit in a vacuum, with ωB97M-V's solvation energy added: Hartree–Fock in quadruple zeta, MP2's correlation extrapolated from triple and quadruple zeta (both by PySCF), and Psi4's DLPNO-CCSD(T) less its local MP2 in triple zeta, with its normal cut-offs, but for a tight one on pairs and looser ones on triples. The bases are jun-cc-pV(n+d)Z for H, B to F and Al to Cl, cc-pwCVnZ for the d block, and aug-cc-pwCVnZ less its highest diffuse shell for the heavier p block, with core potentials from Cu on. The d block's outer cores and the heavier p block's d shells are correlated, and other cores are frozen. On 14 small reactions of ours, the local approximation was 0.014 eV (0.6% of their mean size) from canonical CCSD(T) on average, and at most 0.04 eV (3%), and bound every complex a little too weakly.", "charges_and_bond_orders": "Charges, Wiberg's bond orders (both in intrinsic atomic orbitals) and frontier levels are ωB97M-V's in SMD. Atoms are numbered by their lines in that point's own structure, and angles are in degrees.", "free_energies": "A free energy adds to each method's energy the zero-point and thermal terms of a rigid rotor and harmonic oscillator, with Grimme's free-rotor entropy for soft modes, at 1 mol/L. Each state is the lowest arrangement that was found for it, with no symmetry number or entropy of conformers, so values are for one bond. Changes of conformer and of hydrogen bonds, the moves of protons away from an intermediate's centre or within the reactants' and products' complexes, and a metal's uptake of water are all taken to be fast.", "barriers_and_rates": "The barrier is the largest rise in free energy along the path, from the separate reactants, their complex, or any intermediate that is reached before that rise's top. B3LYP-D4, with estimated thermal terms, judges which minima off the path are so reached. But where such a minimum seemed deep enough to raise the barrier, and its way in lay within about 30 kJ/mol of that top, ωB97M-V at 25 °C settles it for all methods. Every method's barrier is along the path that is lowest by ωB97M-V, which needn't be its own lowest. Rates are Eyring's, with no tunnelling or recrossing. The continuum is that of pure water at 25 °C at every temperature, which is a rough stand-in for a hot or concentrated bath, and its own entropy is counted in the energy. Bringing molecules together costs a gas's entropy here, so a barrier from the separate reactants probably grows too fast with temperature, by roughly 15 kJ/mol in 100 K, and these rates give no reliable activation energy."}, "known_errors": "These calculations missed their check against measurements, in every method. On 31 measured rates of molecules in water, ωB97M-V's barriers are 13 kJ/mol (17%) off on average, which is over a hundredfold in rate. It orders 49 of 53 clearly different pairs of molecules' rates rightly, but its differences are about as far off as the measured ones are large. Against 19 etch rates of Si, Ge and their compounds, each taken as one site's barrier, it's 27 kJ/mol (30%) off, and orders only 16 of 21 clear pairs rightly, so it doesn't predict selectivities. Its 22 activation energies are 30 kJ/mol (51%) too low on average. No molecule tested an oxidation, fluoride's attack on Si, or any bond of Si or Ge but Si–O, and nothing tested HfO₂, ZrO₂, a low-k film or any III–V compound but AlN. For Si–N bonds, ωB97M-V's barriers are 38 kJ/mol (40%) too low on average against six etch rates of silicon nitride, and they wrongly make it faster than silica in dilute HF. Water's own path also runs in such a bath, so a barrier above water's doesn't mean that this etchant slows the step. In our own tests, three new searches in place of the one, with an earlier and less thorough way of following them up, moved 102 barriers by 4 kJ/mol (6%) on average, 13 of them by over 10, and by at most 26. Converging and vibrating the structures again in a triple-zeta basis on every atom moved 21 smaller cases' barriers by 1.2 kJ/mol (1.4%) on average, and by at most 4. The forces leave out the grid's response. Adding it, on a finer grid, moved 34 structures' free energies by 0.3 kJ/mol on average (0.4% of a typical barrier), and by at most 3.", "separate_reactants": {"about": "The zero of every level is the cluster alone at 1 mol/L, and the etchant together with its waters at 1 mol/L, each in the continuum.", "cluster": {"centre": "Si6", "centre's_charge": 1.9, "centre's_neighbours": [{"atoms": "Si6–N5", "group": "NH(Si), which leaves", "length_ang": 1.694, "bond_order": 0.82, "charge": -1.2, "hydrogen_bonds_accepted": 0}, {"atoms": "Si6–O7", "group": "OH", "length_ang": 1.649, "bond_order": 0.74, "charge": -0.92, "hydrogen_bonds_accepted": 0, "angle_from_the_leaving_atom": 105}, {"atoms": "Si6–O8", "group": "OH", "length_ang": 1.648, "bond_order": 0.73, "charge": -0.92, "hydrogen_bonds_accepted": 0, "angle_from_the_leaving_atom": 115}, {"atoms": "Si6–O9", "group": "OH", "length_ang": 1.648, "bond_order": 0.73, "charge": -0.92, "hydrogen_bonds_accepted": 0, "angle_from_the_leaving_atom": 115}], "highest_filled_eV": -9.479, "lowest_empty_eV": 0.678}, "etchant_with_its_waters": {"molecules": "H₃O⁺ + 3 H₂O", "highest_filled_eV": -12.24, "imaginary_modes_counted_as_real_per_cm": ["30i"]}}, "mechanism": "associative: the centre takes a new group, and the bond breaks afterwards", "lowest_path_found": [{"point": "the reactants' complex", "molecules": "Si₂C₃H₁₄NO₃⁺ + 4 H₂O", "free_energy_at_25_C_kJ_per_mol": {"ωB97M-V": 1.7, "PBE0-D3(BJ)": -4.5, "r²SCAN-D4": -1.9, "LC-ωPBE-D3(BJ)": 0.6, "ωB97M-V in C-PCM": 1.2}, "energy_without_thermal_terms_by_ωB97M-V_kJ_per_mol": -73.7, "centre": "Si6", "centre's_charge": 1.92, "centre's_neighbours": [{"atoms": "Si6–N5", "group": "NH₂(Si), which leaves", "length_ang": 1.827, "bond_order": 0.55, "charge": -0.96, "hydrogen_bonds_accepted": 0}, {"atoms": "Si6–O7", "group": "OH", "length_ang": 1.61, "bond_order": 0.82, "charge": -0.93, "hydrogen_bonds_accepted": 0, "angle_from_the_leaving_atom": 109}, {"atoms": "Si6–O8", "group": "OH", "length_ang": 1.616, "bond_order": 0.81, "charge": -0.93, "hydrogen_bonds_accepted": 0, "angle_from_the_leaving_atom": 106}, {"atoms": "Si6–O9", "group": "OH", "length_ang": 1.615, "bond_order": 0.8, "charge": -0.93, "hydrogen_bonds_accepted": 0, "angle_from_the_leaving_atom": 106}]}, {"point": "saddle 1", "what": "Between the two ends of its descents, Si6–O12 forms.", "unstable_mode_per_cm": "20i", "that_mode_mostly_changes": ["Si6–O12"], "free_energy_at_25_C_kJ_per_mol": {"ωB97M-V": 21.4, "PBE0-D3(BJ)": 26.9, "r²SCAN-D4": 22.8, "LC-ωPBE-D3(BJ)": 26.8, "ωB97M-V in C-PCM": 16.2}, "energy_without_thermal_terms_by_ωB97M-V_kJ_per_mol": -56.3, "centre": "Si6", "centre's_charge": 1.88, "centre's_neighbours": [{"atoms": "Si6–N5", "group": "NH₂(Si), which leaves", "length_ang": 1.846, "bond_order": 0.54, "charge": -0.93, "hydrogen_bonds_accepted": 0}, {"atoms": "Si6–O7", "group": "OH", "length_ang": 1.637, "bond_order": 0.76, "charge": -0.9, "hydrogen_bonds_accepted": 0, "angle_from_the_leaving_atom": 96}, {"atoms": "Si6–O8", "group": "OH", "length_ang": 1.613, "bond_order": 0.8, "charge": -0.92, "hydrogen_bonds_accepted": 0, "angle_from_the_leaving_atom": 98}, {"atoms": "Si6–O9", "group": "OH", "length_ang": 1.634, "bond_order": 0.76, "charge": -0.9, "hydrogen_bonds_accepted": 0, "angle_from_the_leaving_atom": 97}, {"atoms": "Si6–O12", "group": "OH₂", "length_ang": 2.469, "bond_order": 0.17, "charge": -0.77, "hydrogen_bonds_accepted": 0, "angle_from_the_leaving_atom": 175}]}, {"point": "intermediate 1", "what": "an adduct", "molecules": "Si₂C₃H₁₆NO₄⁺ + 3 H₂O", "free_energy_at_25_C_kJ_per_mol": {"ωB97M-V": 11.5, "PBE0-D3(BJ)": 16.2, "r²SCAN-D4": 11.5, "LC-ωPBE-D3(BJ)": 15.2, "ωB97M-V in C-PCM": 9.6}, "energy_without_thermal_terms_by_ωB97M-V_kJ_per_mol": -73.0, "centre": "Si6", "centre's_charge": 1.86, "centre's_neighbours": [{"atoms": "Si6–N5", "group": "NH₂(Si), which leaves", "length_ang": 1.91, "bond_order": 0.48, "charge": -0.92, "hydrogen_bonds_accepted": 0}, {"atoms": "Si6–O7", "group": "OH", "length_ang": 1.659, "bond_order": 0.72, "charge": -0.92, "hydrogen_bonds_accepted": 0, "angle_from_the_leaving_atom": 90}, {"atoms": "Si6–O8", "group": "OH", "length_ang": 1.642, "bond_order": 0.75, "charge": -0.92, "hydrogen_bonds_accepted": 0, "angle_from_the_leaving_atom": 91}, {"atoms": "Si6–O9", "group": "OH", "length_ang": 1.657, "bond_order": 0.72, "charge": -0.91, "hydrogen_bonds_accepted": 0, "angle_from_the_leaving_atom": 90}, {"atoms": "Si6–O12", "group": "OH₂", "length_ang": 1.949, "bond_order": 0.39, "charge": -0.71, "hydrogen_bonds_accepted": 0, "angle_from_the_leaving_atom": 177}]}, {"point": "saddle 2", "what": "Between the two ends of its descents, Si6–N5 breaks, H29 moves from O10 to O12 and H31 moves from O11 to O10.", "unstable_mode_per_cm": "149i", "that_mode_mostly_changes": ["N5–Si6"], "free_energy_at_25_C_kJ_per_mol": {"ωB97M-V": 40.4, "PBE0-D3(BJ)": 36.9, "r²SCAN-D4": 30.6, "LC-ωPBE-D3(BJ)": 41.5, "ωB97M-V in C-PCM": 42.4}, "energy_without_thermal_terms_by_ωB97M-V_kJ_per_mol": -33.8, "centre": "Si6", "centre's_charge": 1.89, "centre's_neighbours": [{"atoms": "Si6–N5", "group": "NH₂(Si), which leaves", "length_ang": 2.392, "bond_order": 0.25, "charge": -0.96, "hydrogen_bonds_accepted": 0}, {"atoms": "Si6–O7", "group": "OH", "length_ang": 1.655, "bond_order": 0.7, "charge": -0.87, "hydrogen_bonds_accepted": 1, "angle_from_the_leaving_atom": 84}, {"atoms": "Si6–O8", "group": "OH", "length_ang": 1.647, "bond_order": 0.74, "charge": -0.9, "hydrogen_bonds_accepted": 0, "angle_from_the_leaving_atom": 85}, {"atoms": "Si6–O9", "group": "OH", "length_ang": 1.648, "bond_order": 0.74, "charge": -0.91, "hydrogen_bonds_accepted": 0, "angle_from_the_leaving_atom": 85}, {"atoms": "Si6–O11", "group": "OH", "length_ang": 1.705, "bond_order": 0.6, "charge": -0.85, "hydrogen_bonds_accepted": 1, "angle_from_the_leaving_atom": 177}], "other_changing_bonds": [{"atoms": "O10–H29", "length_ang": 1.069, "bond_order": 0.58}, {"atoms": "O10–H31", "length_ang": 1.049, "bond_order": 0.61}, {"atoms": "O11–H31", "length_ang": 1.455, "bond_order": 0.22}, {"atoms": "O12–H29", "length_ang": 1.416, "bond_order": 0.26}], "other_imaginary_modes_counted_as_real_per_cm": ["4i"]}, {"point": "the products' complex", "molecules": "SiC₃H₁₂N⁺ + SiH₄O₄ + 3 H₂O", "free_energy_at_25_C_kJ_per_mol": {"ωB97M-V": -58.0, "PBE0-D3(BJ)": -60.2, "r²SCAN-D4": -61.4, "LC-ωPBE-D3(BJ)": -56.0, "ωB97M-V in C-PCM": -64.6}, "energy_without_thermal_terms_by_ωB97M-V_kJ_per_mol": -130.4, "centre": "Si6", "centre's_charge": 1.94, "centre's_neighbours": [{"atoms": "Si6–N5", "group": "NH₃(Si), which leaves", "length_ang": 3.825, "bond_order": 0, "charge": -0.77, "hydrogen_bonds_accepted": 0}, {"atoms": "Si6–O7", "group": "OH", "length_ang": 1.642, "bond_order": 0.73, "charge": -0.92, "hydrogen_bonds_accepted": 1}, {"atoms": "Si6–O8", "group": "OH", "length_ang": 1.64, "bond_order": 0.74, "charge": -0.92, "hydrogen_bonds_accepted": 0}, {"atoms": "Si6–O9", "group": "OH", "length_ang": 1.629, "bond_order": 0.76, "charge": -0.94, "hydrogen_bonds_accepted": 0}, {"atoms": "Si6–O11", "group": "OH", "length_ang": 1.63, "bond_order": 0.77, "charge": -0.94, "hydrogen_bonds_accepted": 0}]}], "barrier": {"at_25_C_kJ_per_mol": {"ωB97M-V": 40.4, "PBE0-D3(BJ)": 41.4, "r²SCAN-D4": 32.5, "LC-ωPBE-D3(BJ)": 41.5, "ωB97M-V in C-PCM": 42.4}, "range_over_the_methods_kJ_per_mol": 9.9, "that_range_as_percent_of_ωB97M-V's_barrier": 24, "by_ωB97M-V_it_runs": "from the separate reactants to saddle 2", "its_parts_by_ωB97M-V_kJ_per_mol": {"energy_in_a_vacuum": -81.9, "the_continuum": 48.1, "zero_point_energy": 14.4, "thermal_enthalpy": -6.8, "minus_T_times_entropy": 66.6}, "the_same_rise_by_the_structures'_B3LYP-D4_kJ_per_mol": 52.4}, "rates": [{"celsius": 25, "barrier_by_ωB97M-V_kJ_per_mol": 40.4, "log10_of_the_rate_per_second_with_1_mol_per_L_of_etchant": {"ωB97M-V": 5.7, "PBE0-D3(BJ)": 5.5, "r²SCAN-D4": 7.1, "LC-ωPBE-D3(BJ)": 5.5, "ωB97M-V in C-PCM": 5.4}, "log10_of_the_dilute_rate_constant_from_the_separate_reactants_by_ωB97M-V_L_per_mol_s": 5.7}, {"celsius": 80, "barrier_by_ωB97M-V_kJ_per_mol": 52.5, "log10_of_the_rate_per_second_with_1_mol_per_L_of_etchant": {"ωB97M-V": 5.1, "PBE0-D3(BJ)": 5.6, "r²SCAN-D4": 6.6, "LC-ωPBE-D3(BJ)": 4.9, "ωB97M-V in C-PCM": 4.8}}, {"celsius": 160, "barrier_by_ωB97M-V_kJ_per_mol": 70.0, "log10_of_the_rate_per_second_with_1_mol_per_L_of_etchant": {"ωB97M-V": 4.5, "PBE0-D3(BJ)": 4.9, "r²SCAN-D4": 5.7, "LC-ωPBE-D3(BJ)": 4.4, "ωB97M-V in C-PCM": 4.3}}], "another_path": {"mechanism": "associative: the centre takes a new group, and the bond breaks afterwards", "points": ["the reactants' complex", "saddle 1", "intermediate 1", {"point": "saddle 3", "what": "Between the two ends of its descents, H35 moves from O13 to O11.", "unstable_mode_per_cm": "428i", "that_mode_mostly_changes": ["O13–H35", "O11–H35"], "free_energy_at_25_C_kJ_per_mol": {"ωB97M-V": 24.0, "PBE0-D3(BJ)": 21.7, "r²SCAN-D4": 15.4, "LC-ωPBE-D3(BJ)": 23.5, "ωB97M-V in C-PCM": 24.0}, "energy_without_thermal_terms_by_ωB97M-V_kJ_per_mol": -57.2, "note": "By ωB97M-V, with the thermal terms, it lies under a neighbouring minimum, and so is no barrier from that side.", "centre": "Si6", "centre's_charge": 1.86, "centre's_neighbours": [{"atoms": "Si6–N5", "group": "NH₂(Si), which leaves", "length_ang": 1.967, "bond_order": 0.45, "charge": -0.92, "hydrogen_bonds_accepted": 0}, {"atoms": "Si6–O7", "group": "OH", "length_ang": 1.649, "bond_order": 0.73, "charge": -0.92, "hydrogen_bonds_accepted": 0, "angle_from_the_leaving_atom": 88}, {"atoms": "Si6–O8", "group": "OH", "length_ang": 1.669, "bond_order": 0.72, "charge": -0.92, "hydrogen_bonds_accepted": 0, "angle_from_the_leaving_atom": 86}, {"atoms": "Si6–O9", "group": "OH", "length_ang": 1.681, "bond_order": 0.68, "charge": -0.88, "hydrogen_bonds_accepted": 1, "angle_from_the_leaving_atom": 92}, {"atoms": "Si6–O13", "group": "OH", "length_ang": 1.817, "bond_order": 0.5, "charge": -0.79, "hydrogen_bonds_accepted": 1, "angle_from_the_leaving_atom": 178}], "other_changing_bonds": [{"atoms": "O11–H35", "length_ang": 1.167, "bond_order": 0.46}, {"atoms": "O13–H35", "length_ang": 1.253, "bond_order": 0.38}]}, {"point": "intermediate 2", "what": "an adduct", "molecules": "Si₂C₃H₁₅NO₄ + H₃O⁺ + 2 H₂O", "free_energy_at_25_C_kJ_per_mol": {"ωB97M-V": 29.4, "PBE0-D3(BJ)": 27.4, "r²SCAN-D4": 21.4, "LC-ωPBE-D3(BJ)": 29.4, "ωB97M-V in C-PCM": 32.9}, "energy_without_thermal_terms_by_ωB97M-V_kJ_per_mol": -59.3, "centre": "Si6", "centre's_charge": 1.85, "centre's_neighbours": [{"atoms": "Si6–N5", "group": "NH₂(Si), which leaves", "length_ang": 1.986, "bond_order": 0.43, "charge": -0.92, "hydrogen_bonds_accepted": 0}, {"atoms": "Si6–O7", "group": "OH", "length_ang": 1.655, "bond_order": 0.72, "charge": -0.92, "hydrogen_bonds_accepted": 0, "angle_from_the_leaving_atom": 86}, {"atoms": "Si6–O8", "group": "OH", "length_ang": 1.673, "bond_order": 0.71, "charge": -0.92, "hydrogen_bonds_accepted": 0, "angle_from_the_leaving_atom": 86}, {"atoms": "Si6–O9", "group": "OH", "length_ang": 1.686, "bond_order": 0.67, "charge": -0.88, "hydrogen_bonds_accepted": 1, "angle_from_the_leaving_atom": 91}, {"atoms": "Si6–O13", "group": "OH", "length_ang": 1.784, "bond_order": 0.54, "charge": -0.84, "hydrogen_bonds_accepted": 1, "angle_from_the_leaving_atom": 178}]}, {"point": "saddle 4", "what": "Between the two ends of its descents, Si6–N5 breaks.", "unstable_mode_per_cm": "152i", "that_mode_mostly_changes": ["N5–Si6"], "free_energy_at_25_C_kJ_per_mol": {"ωB97M-V": 40.5, "PBE0-D3(BJ)": 36.9, "r²SCAN-D4": 30.9, "LC-ωPBE-D3(BJ)": 43.5, "ωB97M-V in C-PCM": 43.2}, "energy_without_thermal_terms_by_ωB97M-V_kJ_per_mol": -45.8, "centre": "Si6", "centre's_charge": 1.89, "centre's_neighbours": [{"atoms": "Si6–N5", "group": "NH₂(Si), which leaves", "length_ang": 2.393, "bond_order": 0.25, "charge": -0.96, "hydrogen_bonds_accepted": 0}, {"atoms": "Si6–O7", "group": "OH", "length_ang": 1.66, "bond_order": 0.71, "charge": -0.87, "hydrogen_bonds_accepted": 1, "angle_from_the_leaving_atom": 84}, {"atoms": "Si6–O8", "group": "OH", "length_ang": 1.655, "bond_order": 0.71, "charge": -0.86, "hydrogen_bonds_accepted": 1, "angle_from_the_leaving_atom": 84}, {"atoms": "Si6–O9", "group": "OH", "length_ang": 1.645, "bond_order": 0.76, "charge": -0.9, "hydrogen_bonds_accepted": 0, "angle_from_the_leaving_atom": 85}, {"atoms": "Si6–O13", "group": "OH", "length_ang": 1.703, "bond_order": 0.61, "charge": -0.86, "hydrogen_bonds_accepted": 1, "angle_from_the_leaving_atom": 177}]}, "the products' complex"], "barrier_at_25_C_kJ_per_mol": {"ωB97M-V": 40.5, "PBE0-D3(BJ)": 41.3, "r²SCAN-D4": 32.9, "LC-ωPBE-D3(BJ)": 43.5, "ωB97M-V in C-PCM": 43.2}}, "net_reaction": {"about": "That bond's reaction with the neutral reagent, between separate molecules in the continuum with no explicit water, each at 1 mol/L but for water, which is pure. Against eight measured equilibria, ωB97M-V's net reactions are 28 kJ/mol (109%) too favourable for the four in which HF replaces a borate's OH, and 6 (47%) off on average for the rest.", "smiles": "C[Si](C)(C)N[Si](O)(O)O + O >> C[Si](C)(C)N + O[Si](O)(O)O", "free_energy_at_25_C_kJ_per_mol": {"ωB97M-V": -35.2, "PBE0-D3(BJ)": -32.1, "r²SCAN-D4": -38.3, "LC-ωPBE-D3(BJ)": -29.8, "CCSD(T)": -35.7, "ωB97M-V in C-PCM": -41.3}, "energy_without_thermal_terms_by_ωB97M-V_kJ_per_mol": -17.3}, "starts_in_the_search": 10419, "doubts": ["Some of these results are doubtful; see the notes after them."], "series": ["Si(OH)₃ bound to N, in which what changes is the group that leaves", "Si(OH)₃–NHSi(CH₃)₃ with each etchant"], "structures_ang": {"the separate cluster": ["C 1.426 1.243 0.426", "Si 0.857 -0.470 -0.054", "C 1.363 -1.723 1.239", "C 1.576 -0.962 -1.709", "N -0.893 -0.446 -0.171", "Si -2.024 0.796 0.048", "O -3.482 0.090 -0.260", "O -2.001 1.513 1.532", "O -1.778 2.128 -0.890", "H 2.525 1.259 0.508", "H 1.133 1.993 -0.325", "H 1.011 1.551 1.399", "H 0.973 -2.724 0.988", "H 2.461 -1.797 1.310", "H 0.973 -1.445 2.232", "H 2.676 -1.025 -1.660", "H 1.308 -0.231 -2.490", "H 1.195 -1.949 -2.024", "H -1.311 -1.348 -0.408", "H -4.280 0.628 -0.155", "H -2.039 0.931 2.305", "H -1.669 1.986 -1.842"], "the reactants' complex": ["C 0.446 -1.580 2.622", "Si 0.155 -1.524 0.793", "C -0.950 -2.889 0.194", "C 1.703 -1.353 -0.214", "N -0.855 0.016 0.489", "Si -0.180 1.707 0.631", "O 0.471 1.901 2.091", "O -1.456 2.694 0.533", "O 0.942 1.851 -0.522", "O 3.011 1.245 2.542", "O -1.801 0.033 -2.203", "O -3.090 2.358 -1.534", "O 0.650 0.921 -3.040", "H 0.939 -2.531 2.883", "H -0.506 -1.526 3.174", "H 1.093 -0.755 2.956", "H -1.167 -2.782 -0.881", "H -0.459 -3.863 0.350", "H -1.905 -2.896 0.744", "H 2.266 -2.299 -0.159", "H 2.351 -0.548 0.162", "H 1.471 -1.154 -1.271", "H -1.681 -0.041 1.104", "H 1.419 1.642 2.262", "H -2.080 2.627 -0.247", "H 0.824 1.536 -1.455", "H -2.984 3.022 -2.233", "H 3.067 0.537 3.204", "H 3.384 0.852 1.736", "H -0.956 0.252 -2.662", "H -2.164 -0.746 -2.650", "H -1.258 -0.071 -0.477", "H -2.723 1.522 -1.910", "H 1.332 0.264 -3.257", "H 0.689 1.578 -3.754"], "saddle 1": ["C -2.516 1.713 1.229", "Si -2.263 1.316 -0.564", "C -2.505 -0.472 -0.987", "C -3.221 2.446 -1.685", "N -0.482 1.758 -0.923", "Si 0.911 0.592 -0.596", "O 2.104 1.711 -0.652", "O 0.432 0.059 0.850", "O 0.688 -0.346 -1.916", "O 1.958 -3.522 -0.063", "O 3.696 -0.662 2.310", "O 2.873 -0.883 -0.330", "O 1.318 -2.088 2.191", "H -3.581 1.582 1.483", "H -2.243 2.759 1.442", "H -1.922 1.055 1.880", "H -2.265 -0.672 -2.043", "H -3.566 -0.727 -0.825", "H -1.894 -1.131 -0.354", "H -3.002 3.504 -1.466", "H -4.302 2.285 -1.544", "H -2.982 2.252 -2.743", "H -0.287 2.632 -0.414", "H 3.018 1.390 -0.631", "H 0.793 -0.737 1.321", "H 1.350 -1.020 -2.123", "H 1.233 -3.820 -0.636", "H 2.583 -4.263 -0.034", "H -0.420 2.037 -1.912", "H 2.871 -1.155 2.512", "H 3.555 0.224 2.677", "H 3.270 -0.735 0.561", "H 2.615 -1.831 -0.320", "H 1.485 -2.758 1.488", "H 0.699 -2.492 2.818"], "intermediate 1": ["C -2.576 1.656 1.226", "Si -2.210 1.268 -0.554", "C -2.480 -0.517 -0.986", "C -3.146 2.393 -1.705", "N -0.440 1.716 -0.827", "Si 1.000 0.496 -0.533", "O 2.074 1.761 -0.546", "O 0.345 0.023 0.896", "O 0.630 -0.274 -1.953", "O 1.771 -3.291 -0.076", "O 3.674 -0.473 2.013", "O 2.507 -0.722 -0.326", "O 1.445 -2.032 2.387", "H -3.657 1.541 1.410", "H -2.302 2.697 1.466", "H -2.036 0.986 1.910", "H -2.239 -0.719 -2.041", "H -3.546 -0.755 -0.829", "H -1.881 -1.189 -0.353", "H -2.953 3.453 -1.471", "H -4.230 2.215 -1.611", "H -2.862 2.213 -2.755", "H -0.250 2.545 -0.250", "H 3.018 1.549 -0.526", "H 0.753 -0.693 1.434", "H 1.233 -0.962 -2.266", "H 0.970 -3.547 -0.562", "H 2.423 -3.982 -0.273", "H -0.339 2.060 -1.790", "H 4.526 -0.923 2.123", "H 3.003 -1.074 2.410", "H 3.053 -0.587 0.512", "H 2.268 -1.691 -0.320", "H 1.514 -2.695 1.667", "H 0.939 -2.450 3.100"], "saddle 2": ["C -0.027 3.361 0.524", "Si 1.397 2.197 0.216", "C 1.392 1.539 -1.527", "C 3.024 3.021 0.612", "N 1.190 0.798 1.330", "Si -0.585 -0.803 1.245", "O 0.066 -1.207 -0.222", "O -1.578 0.500 1.414", "O 0.123 -1.424 2.598", "O -1.761 -4.201 -0.006", "O -1.835 -1.952 1.092", "O -2.110 -3.799 -2.433", "O -1.375 -1.239 -2.576", "H -0.137 3.589 1.598", "H -0.983 2.959 0.151", "H 0.158 4.313 0.000", "H 2.143 0.741 -1.660", "H 1.644 2.351 -2.229", "H 0.406 1.139 -1.810", "H 3.041 3.386 1.652", "H 3.194 3.884 -0.054", "H 3.864 2.320 0.481", "H 1.157 1.142 2.296", "H 0.943 -0.876 -0.455", "H -1.200 1.357 1.647", "H 0.872 -0.969 3.004", "H -0.882 -4.599 0.122", "H 2.031 0.209 1.301", "H -1.914 -4.053 -1.054", "H -2.556 -1.900 1.736", "H -1.765 -3.265 0.467", "H -1.904 -2.828 -2.559", "H -3.043 -3.913 -2.676", "H -0.883 -1.167 -1.725", "H -2.107 -0.608 -2.499"], "the products' complex": ["C 0.458 -0.831 1.593", "Si -1.310 -1.226 1.196", "C -2.529 0.020 1.826", "C -1.780 -2.983 1.560", "N -1.407 -1.090 -0.650", "Si 1.331 1.132 -2.133", "O -0.137 1.337 -1.428", "O 1.110 1.006 -3.753", "O 2.061 -0.242 -1.647", "O 2.575 3.085 0.820", "O 2.326 2.384 -1.820", "O 0.742 -2.641 -1.777", "O -0.190 2.831 0.777", "H 1.141 -1.541 1.102", "H 0.721 0.188 1.270", "H 0.618 -0.899 2.682", "H -2.531 0.021 2.929", "H -2.271 1.035 1.484", "H -3.549 -0.218 1.483", "H -2.800 -3.202 1.205", "H -1.082 -3.686 1.079", "H -1.751 -3.162 2.648", "H -1.089 -0.153 -0.980", "H -0.195 1.908 -0.608", "H 0.576 1.681 -4.199", "H 1.589 -1.107 -1.711", "H 3.002 3.936 1.009", "H -0.775 -1.774 -1.113", "H -2.353 -1.246 -1.016", "H 2.477 2.647 -0.880", "H 3.033 2.439 1.381", "H 0.707 -3.039 -2.662", "H 1.121 -3.326 -1.204", "H 0.767 3.023 0.900", "H -0.608 3.694 0.637"], "saddle 3": ["C 2.326 -2.247 -2.349", "Si 0.975 -1.113 -1.748", "C -0.345 -2.064 -0.851", "C 0.315 -0.064 -3.134", "N 1.811 0.016 -0.561", "Si 0.868 0.957 0.886", "O -0.306 1.322 -0.213", "O 2.245 1.887 1.039", "O 0.757 -0.445 1.806", "O -1.808 -1.219 2.554", "O -2.323 1.357 2.607", "O -2.949 2.294 0.193", "O 0.006 1.869 2.200", "H 2.772 -2.812 -1.515", "H 1.920 -2.972 -3.074", "H 3.129 -1.680 -2.849", "H -1.128 -1.405 -0.450", "H 0.075 -2.656 -0.022", "H -0.814 -2.767 -1.559", "H -0.035 -0.719 -3.950", "H 1.103 0.589 -3.542", "H -0.526 0.564 -2.809", "H 2.615 -0.471 -0.147", "H -1.135 1.770 0.044", "H 2.193 2.618 1.672", "H 1.226 -1.238 1.512", "H -1.800 -1.643 3.426", "H 2.252 0.761 -1.115", "H -0.861 -1.045 2.337", "H -2.753 1.644 1.756", "H -2.306 0.350 2.616", "H -3.551 1.840 -0.418", "H -3.204 3.230 0.157", "H 0.456 1.861 3.060", "H -1.200 1.628 2.440"], "intermediate 2": ["C 2.319 -2.297 -2.232", "Si 0.997 -1.112 -1.665", "C -0.374 -2.019 -0.795", "C 0.395 -0.059 -3.074", "N 1.841 0.001 -0.475", "Si 0.895 0.966 0.980", "O -0.243 1.353 -0.158", "O 2.306 1.850 1.140", "O 0.754 -0.455 1.875", "O -1.842 -1.193 2.473", "O -2.363 1.331 2.566", "O -2.930 2.341 0.213", "O 0.035 1.870 2.255", "H 2.730 -2.870 -1.385", "H 1.902 -3.014 -2.958", "H 3.150 -1.762 -2.721", "H -1.145 -1.332 -0.417", "H 0.006 -2.618 0.047", "H -0.847 -2.710 -1.513", "H 0.032 -0.711 -3.886", "H 1.213 0.559 -3.480", "H -0.426 0.605 -2.771", "H 2.636 -0.496 -0.054", "H -1.057 1.825 0.097", "H 2.267 2.568 1.788", "H 1.229 -1.245 1.581", "H -0.890 -1.030 2.261", "H 2.294 0.742 -1.023", "H -2.195 -1.658 1.698", "H -2.757 1.666 1.704", "H -2.327 0.311 2.519", "H -3.521 1.888 -0.411", "H -3.216 3.269 0.212", "H 0.457 1.833 3.127", "H -1.327 1.605 2.483"], "saddle 4": ["C -2.300 0.924 -1.223", "Si -2.014 -0.830 -0.653", "C -3.611 -1.795 -0.653", "C -0.715 -1.687 -1.678", "N -1.410 -0.739 1.041", "Si 0.711 0.143 1.711", "O 1.324 -1.147 0.865", "O 0.219 1.498 0.897", "O 0.169 -0.133 3.238", "O 1.802 3.050 -0.755", "O 3.680 1.562 0.145", "O 3.315 -0.697 -1.007", "O 2.214 0.826 2.129", "H -2.878 1.501 -0.482", "H -2.883 0.911 -2.160", "H -1.360 1.459 -1.433", "H -4.014 -1.879 -1.676", "H -3.455 -2.815 -0.263", "H -4.371 -1.301 -0.026", "H 0.203 -1.084 -1.757", "H -1.102 -1.853 -2.697", "H -0.451 -2.672 -1.259", "H -2.082 -0.211 1.610", "H 0.724 -1.843 0.565", "H -0.688 1.539 0.570", "H -0.669 -0.592 3.383", "H 3.040 2.237 -0.294", "H 1.828 3.977 -0.473", "H 1.145 2.609 -0.166", "H 3.624 0.704 -0.421", "H 3.181 1.303 1.002", "H 2.574 -0.955 -0.407", "H -1.410 -1.678 1.457", "H 2.740 0.311 2.760", "H 2.922 -0.644 -1.893"]}, "notes_on_the_results": {"doubts": ["For saddle 1: the surface is so flat that the vibrations don't confirm it as a saddle."]}, "run_times": ["search by a learned potential (OrbMol-v2) plus a model of solvation (35 atoms): 1,336 s on 32 vCPUs (Intel Xeon).", "convergence of saddles, with the descents to their ends, by B3LYP-D4 in C-PCM water, in PySCF, 4 runs (35 atoms): 793 to 1,455 s each on 16 vCPUs (AMD EPYC).", "relaxation of the lowest candidates by B3LYP-D4 in C-PCM water, in PySCF, 4 runs (35 atoms): 560 to 633 s each on 16 vCPUs (AMD EPYC).", "vibrations by B3LYP-D4 in C-PCM water, in PySCF, 8 runs (35 atoms): 697 to 1,221 s each on 32 vCPUs (AMD EPYC).", "search by a learned potential (OrbMol-v2) plus a model of solvation, 3 runs (13 to 22 atoms): 29 to 310 s each on 16 vCPUs (AMD EPYC, Intel Xeon).", "relaxation of the lowest candidates by B3LYP-D4 in C-PCM water, in PySCF (22 atoms): 282 s on 8 vCPUs (AMD EPYC).", "vibrations by B3LYP-D4 in C-PCM water, in PySCF (22 atoms): 285 s on 16 vCPUs (AMD EPYC).", "relaxation of the lowest candidates by B3LYP-D4 in C-PCM water, in PySCF, 4 runs (3 to 16 atoms): 17 to 107 s each on 4 vCPUs (AMD EPYC).", "vibrations by B3LYP-D4 in C-PCM water, in PySCF, 4 runs (3 to 16 atoms): 7 to 258 s each on 4 vCPUs (AMD EPYC, Intel Xeon).", "search by a learned potential (OrbMol-v2) plus a model of solvation, 2 runs (3 to 9 atoms): 10 to 208 s each on 4 vCPUs (AMD EPYC).", "def2-TZVPD single points in PySCF, in four functionals in SMD water, and in ωB97M-V also in C-PCM and a vacuum, 8 runs (35 atoms): 858 to 1,063 s each on 8 vCPUs (AMD EPYC, Intel Xeon).", "def2-TZVPD single points in PySCF, in four functionals in SMD water, and in ωB97M-V also in C-PCM and a vacuum, 5 runs (3 to 22 atoms): 18 to 578 s each on 4 vCPUs (AMD EPYC, Intel Xeon)."]}